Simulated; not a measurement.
{"formula": "Y2MgS4", "space_group": "Fd-3m", "property": "point defect", "of": {"defect": "Ni on Mg's site"}, "method": {"name": "r²SCAN supercell at one k-point, searched from several starting structures in PBEsol, corrected for its size, and set against HSE06's band edges", "program": "VASP 6.6.1, with our DFT code for the band edges and the permittivity, and pydefect 0.10.1 for the correction", "known_error": "Twenty-nine levels of Ti to Cu, nearly all in tetrahedral semiconductors, were 0.2 eV from measured ones on average, but both in gaps of over 3.5 eV were 0.8 too high; formation energies were 0.5 eV off for Schottky and Frenkel pairs, nearly all in halides, and a like calculation of neutral oxygen vacancies was 0.8 eV off."}, "notes": ["Where Ni has a partly filled d or f shell, its levels are less sure, since r²SCAN misplaces such a shell.", "The remaining notes are on the crystal's structure and ground state.", "The gap in r²SCAN is typically 20 to 30% too narrow, by our tests."], "caution": "Some of these results are doubtful; see the notes after them.", "structure": {"origin_choice": 2, "cell": {"a": 11.141}, "sites": [["Y", "16c", 0, 0, 0], ["Mg", "8b", 0.375, 0.375, 0.375], ["S", "32e", 0.2456, 0.2456, 0.2456]], "relaxed_in": "r²SCAN", "starting_structure": "a calculated one from the Materials Project"}, "values": {"host_band_gap_eV": 2.78, "stable_charges": [1, 0, -1], "transition_levels": [{"charges": "+1/0", "above_valence_band_eV": 0.52, "below_conduction_band_eV": 2.26}, {"charges": "0/-1", "above_valence_band_eV": 2.28, "below_conduction_band_eV": 0.5}], "formation_energy_with_fermi_level_at_valence_band_top_eV": {"+4": 0.65, "+3": 0.73, "+2": 1.32, "+1": 0.48, "0": 1.0, "-1": 3.28, "-2": 6.74}, "formation_energy_with_fermi_level_in_mid_gap_eV": 1.0, "growth_for_these_energies": {"favours_the_defect": "most", "chemical_potentials_from_elements_at_0_K_eV": {"Ni": -0.21, "Mg": -2.6}, "in_equilibrium_with": ["the phases into which the crystal would decompose, in its place", "solid MgS from the Materials Project", "solid NiS"]}, "unpaired_electrons": {"+1": 3, "0": 2, "-1": 1}, "capture_of_a_carrier": {"charge_before": 1, "captures": "electron", "zero_phonon_line_eV": 2.26, "relaxation_energy_eV": 0.53, "mean_phonon_energy_meV": 35, "huang_rhys_factor": 15.2, "classical_barrier_to_nonradiative_capture_eV": 1.43, "emission_peak_if_radiative_eV": 1.73, "emission_width_at_300_K_eV": 0.42}}, "ground_state": {"method": "r²SCAN", "program": "our DFT code", "energy_above_hull_meV_per_atom": 11, "magnetic_order": "none"}, "notes_on_the_results": {"notes": ["Charges from +4 to −2 were calculated, in a supercell of 56 atoms whose images lie 11.1 Å apart. There, at one mean-value k-point, away from Γ, VASP relaxed 40 defect structures with PBEsol, and then, with r²SCAN, the best at each charge that the defect held. A relaxation stops, often at its first step in the second functional, once it is predicted to gain under 4 meV more in the first or 8 meV in the second, and that gain is counted. One that runs out of steps may have up to 50 meV left. The size correction (after Kumagai and Oba) uses a static permittivity of 11.8.", "Aligned by the mean electrostatic potential, HSE06's valence-band top lies 0.40 eV below r²SCAN's, and its conduction-band bottom 0.10 eV above r²SCAN's, whose gap is 2.28 eV with the supercell's settings. Unless it is said below, a deep level stays put while those edges move, so its depth changes by that edge's shift.", "At a charge of 0, with two unpaired electrons and 86% of the atoms' spin on one Ni, it has 4 S at 2.39 Å, where Mg had 4 S at 2.50 Å. At a charge of −1, with one unpaired electron and 92% of the atoms' spin on one Ni, it has 4 S at 2.41 to 2.43 Å, where Mg had 4 S at 2.50 Å. At a charge of +1, with three unpaired electrons and 64% of the atoms' spin on one Ni, it has 4 S at 2.31 Å, where Mg had 4 S at 2.50 Å.", "At a charge of +4 it or the atoms near it can rearrange, but the best such structure that was found misses being stable by 0.17 eV where it comes nearest: it has 4 S at 2.12 to 2.30 Å, where Mg had 4 S at 2.50 Å (of which 1 S is now 3.45 Å away), and lies 2.1 Å off the site, and one S atom has moved 2.7 Å towards the defect's site, and two S have formed a bond of 2.08 Å.", "These energies put the crystal 11 meV per atom above its competing phases of other formulas, which is within the functional's error, so it is taken as level with them, which narrows the chemical potentials' range or fixes them.", "At a charge of +1 the defect can capture an electron from the conduction-band bottom, which frees 2.26 eV. The atoms then move, by 1.7 amu^½ Å in mass-weighted distance, and give 0.53 eV to phonons, so the emission peaks at 1.73 eV. Of that relaxation, 0.18 eV is the correction for the cell's size, mostly for the ions' polarisation beyond it. The motion and its forces are only those within the cell. By the forces that set off that motion, the phonons' mean energy is 35 meV, and so the Huang–Rhys factor is 15. That makes the band 0.32 eV wide at half its height in the cold, and 0.42 eV at 300 K. The two states' parabolas cross 1.4 eV up, which is the classical barrier to capture without light. Any error in HSE06's gap passes into these energies. Stiff modes rule the phonons' mean energy, so the Huang–Rhys factor is a lower bound. This isn't the light of a transition within Ni's own d or f shells, which wasn't calculated. In our tests in GaN, this method's emission peaks were 0.15 to 0.9 eV too low.", "The size correction reaches 2.2 eV, so the energy at a charge of +4 is less sure. An electron that might trap itself beside it wasn't sought. Only the nearest neighbours are listed, so longer bonds may be left out. HSE06 often makes so wide a gap too narrow, by a few tenths of an eV or, in the widest, by over 2 eV, so levels may lie further from one edge or both than is given, and one just inside the true gap may be missed. The edges' error also passes into the formation energies of charged states, and of those with a shallow or localised carrier."]}, "run_times": {"this_property": ["Our DFT code, r²SCAN single point (14 atoms, 3×3×3 k-mesh): 5 s on 4 vCPUs (Intel Xeon).", "Our DFT code, HSE06 single point (14 atoms, 3×3×3 k-mesh): 12 s on 16 vCPUs (AMD EPYC).", "Our DFT code, r²SCAN single point with band energies (14 atoms, 4×4×4 k-mesh, bands at 4 k-points): 7 s on 4 vCPUs (Intel Xeon).", "Our DFT code, r²SCAN DFPT Γ-point phonons, permittivity and Born charges with their ground state (14 atoms, 4×4×4 k-mesh, further k-points of its own for the field's response): 35 s on 16 vCPUs (AMD EPYC).", "pydefect, finite-size charge corrections, 42 runs: 2 to 4 s each on 4 vCPUs, summing to 98 s.", "Its runs, timed or not, include those on the perfect crystal, and any on an element, but not those behind its hull of competing phases."]}}